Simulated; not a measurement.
{"formula": "Rb3GdF6", "space_group": "C2", "property": "refractive index and optical absorption", "method": {"name": "r²SCAN by independent particles, moved to HSE06's gap, without excitons, local fields, phonons or spin–orbit coupling", "program": "dft", "known_error": "We have no test on magnets, and in our tests on 54 other crystals with direct gaps over 1.2 eV, it missed the refractive index measured below the gap by 3% on average."}, "notes": ["In a magnet one shift for all transitions is crude, and those within an ion's own shell, which colour many such crystals, are missing. r²SCAN misplaces the f levels of Gd, so the transitions from or to them are unreliable.", "The onsets rest on HSE06's gap, which is too narrow in such halides, and leave out excitons, which lower a real edge and so take back part of that error. In our tests on five, that gap lay from 1.5 eV under the measured edge of absorption to 0.3 above it.", "The remaining notes are on the crystal's structure and ground state.", "The gap of a halide in r²SCAN is typically 25 to 35% too narrow, by our tests.", "r²SCAN can choose the wrong magnetic order, or give one to a crystal that really has none."], "caution": "The crystal's structure or ground state is in some doubt; see the notes after the results.", "values": {"refractive_index_at_long_wavelengths": 1.42, "electronic_permittivity": 2.01, "refractive_index_at_589_nm": 1.42, "birefringence_at_long_wavelengths": 0.003, "birefringence_at_589_nm": 0.003, "abbe_number": 98, "onset_of_direct_absorption_at_1_per_μm_eV": 8.31, "onset_above_band_gap_eV": 0.42, "onset_of_direct_absorption_at_10_per_μm_eV": 9.25, "direct_absorption_at_589_nm_per_μm": 0, "efficiency_of_an_ideal_solar_cell_0.5_μm_thick_by_direct_absorption_percent": 0.0}, "structure": {"cell": {"a": 11.445, "b": 6.678, "c": 6.781, "beta": 124.28}, "sites": [["Rb", "2a", 0, 0, 0], ["Rb", "4c", 0.2465, 0.9857, 0.7262], ["Gd", "2b", 0, 0.5034, 0.5], ["F", "4c", 0.0681, 0.2651, 0.3577], ["F", "4c", 0.0712, 0.7259, 0.3454], ["F", "4c", 0.2149, 0.5374, 0.8331]], "relaxed_in": "r²SCAN", "starting_structure": "a calculated one from the Alexandria database"}, "ground_state": {"method": "r²SCAN", "program": "dft", "energy_above_hull_meV_per_atom": 30, "magnetic_order": "ferromagnetic", "kind_of_order_is_decided_in_this_method": false}, "notes_on_the_results": {"notes": ["Every transition is moved up by 1.84 eV, which makes the least direct gap 7.90 eV, as in HSE06. That is also its band gap, to within 0.02 eV.", "The transition across r²SCAN's least direct gap, at Γ, is weak: its Kane energy 2|p|²/m is 0.69 eV, as a mean over polarisations. That is summed over the 2 transitions within about 0.03 eV of the lowest. The first transition at that point whose mean Kane energy is 1 eV or more lies 1.15 eV higher.", "Direct absorption that is under 1 per μm, but can still matter in a thick piece, begins at the least direct gap of 7.90 eV.", "Some polarisation reaches 1 per μm at 8.17 eV, and at 8.91 eV all of them do, a spread of 0.74 eV. The first polarisation lies at 20° from a and the last along b, 90° apart.", "Up to 15 eV, the mean ε₂, smoothed by 0.1 eV, has peaks of 1.7 at 10.4 eV and 1.9 at 12.1 eV.", "The remaining notes are on the crystal's structure and ground state.", "Another structure of this formula, one built by analogy in space group P2_1/c, lies 8 meV per atom below the crystal.", "The magnetic order is undecided, since the lowest states are too close to rank with confidence.", "The gap depends on the order: in r²SCAN and on the same k-points, another state, with opposed spins and no net moment, has a gap that is 0.05 eV wider."]}, "run_times": {"this_property": ["HSE06 single point with band energies (10 atoms, 3×3×3 k-mesh, bands at 6 k-points, spin-polarised): 42 s on 16 vCPUs (Intel Xeon).", "r²SCAN single point with independent-particle optics (10 atoms, 196 k-points, 98-point k-mesh for the optics, 104 bands, k·p interpolation between the k-points, spin-polarised): 62 s on 16 vCPUs (Intel Xeon).", "r²SCAN single point with independent-particle optics (10 atoms, 196 k-points, 1 k-point for the optics, 39 empty bands, spin-polarised): 60 s on 16 vCPUs (Intel Xeon).", "Together these used 44 vCPU-minutes."]}}